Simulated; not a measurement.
{"formula": "PtRhS4", "space_group": "C2/m", "property": "electric field gradients and quadrupole couplings", "method": {"name": "r²SCAN+rVV10", "program": "dft", "known_error": "In our tests on 74 crystals, 83 quadrupole couplings of various elements lay typically 10% from the measured ones, and within 25% four times in five, though small ones can be far off."}, "notes": ["The gradients are for atoms at rest. Vzz is the tensor's principal value of largest size. A coupling is the size of eQVzz/h, for the isotope's tabulated quadrupole moment Q (Stone, IAEA, INDC(NDS)-0833, 2021). A site's number counts its element's sites in the structure's order.", "Spin–orbit coupling is left out, which can move the gradients at and beside Pt. In our tests it moved some heavy elements' by next to nothing, and Bi's in Bi₂Se₃ by over half."], "caution": "Some of these results are doubtful; see the notes after them.", "values": {"sites": {"Pt": {"Vzz_1e21_V_per_m2": null}, "Rh": {"Vzz_1e21_V_per_m2": 3.97, "asymmetry": 0.38}, "S1": {"Vzz_1e21_V_per_m2": 4.12, "asymmetry": 0.3, "Vzz_axis": "towards a neighbouring Pt", "isotope": "33S", "quadrupole_coupling_size_MHz": 6.91, "highest_NQR_line_MHz": 3.51}, "S2": {"Vzz_1e21_V_per_m2": -4.77, "asymmetry": 0.41, "Vzz_axis": "at 14° to its shortest bond (to Rh)", "isotope": "33S", "quadrupole_coupling_size_MHz": 8.01, "highest_NQR_line_MHz": 4.11}}}, "structure": {"cell": {"a": 11.336, "b": 3.529, "c": 6.136, "beta": 122.66}, "sites": [["Pt", "2a", 0, 0, 0], ["Rh", "2d", 0, 0.5, 0.5], ["S", "4i", 0.1267, 0, 0.4617], ["S", "4i", 0.3734, 0, 0.0436]], "relaxed_in": "r²SCAN+rVV10", "starting_structure": "a calculated one from the Alexandria database"}, "ground_state": {"method": "r²SCAN+rVV10", "program": "dft", "energy_above_hull_meV_per_atom": 59, "magnetic_order": "none"}, "notes_on_the_results": {"notes": ["In 10²¹ V/m², Vzz comes out as +9.16 (asymmetry 0.14) at Pt. That isn't given as a value, since it's what is left of large parts that cancel, on which our codes have disagreed.", "By Löwdin's projections, S1's p orbital along the axis of Vzz holds 1.40 electrons, and the two across it 1.47 each on average; S2's p orbital along the axis of Vzz holds 1.51 electrons, and the two across it 1.42 each on average. These counts move charge from anions to cations, so they compare only between sites with like neighbours, and to about 0.03 electron. In our tests an imbalance of under 0.2 electron followed the gradient poorly.", "At Rh, a coarser mesh of k-points may change the gradient by up to a quarter, or by 0.04 × 10²¹ V/m² where it is small."]}, "run_times": {"this_property": ["r²SCAN+rVV10 single point with electric field gradients, 2 runs (6 atoms): 11 s (1,944 k-points) and 15 s (4,563 k-points) on 16 vCPUs (AMD EPYC).", "r²SCAN+rVV10 single point (6 atoms, 864 k-points): 8 s on 16 vCPUs (AMD EPYC).", "Together these used 9.1 vCPU-minutes."]}}